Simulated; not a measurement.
{"formula": "CuFeO2", "space_group": "R-3m", "property": "the optical frequencies, with the atoms that move in each", "method": {"name": "lattice dynamics at Γ, starting from the crystal as relaxed in LDA", "program": "our DFT code", "run_in": "LDA", "as_run": ["Our DFT code calculated the vibrations at Γ by perturbation theory in LDA, for the relaxed crystal, in its magnetic order."], "in_general": "The harmonic frequencies at the zone centre of the primitive cell are calculated in the ground state's own method and magnetic order, for a metal or an insulator. They leave out the longitudinal shift, anharmonicity and the rest of the zone, so they can't show that a crystal is stable. Against 15 or more crystals' measurements, r²SCAN's and HSE06's highest frequency was typically 2 or 3% off, more if soft. Our DFT code gives the force constants, or VASP the forces on displaced atoms, from which our own scripts take them. The scripts impose the crystal's symmetry and the acoustic sum rule, and find the modes.", "caveats": ["The ground state's runs didn't search the filling of the open d or f shell, so a state of lower energy, perhaps with a gap, may have been missed."]}, "notes": ["Our DFT code calculated the vibrations at Γ by perturbation theory in LDA, for the relaxed crystal, in its magnetic order."], "structure": {"cell": {"a": 2.737, "c": 17.11}, "sites": [["Cu", "3a", 0, 0, 0], ["Fe", "3b", 0, 0, 0.5], ["O", "6c", 0, 0, 0.1066]], "relaxed_in": "LDA", "starting_structure": "a measured one from the Crystallography Open Database"}, "values": {"lowest_optical_vibration_at_Γ_in_cm⁻¹": 143, "highest_vibration_at_Γ_without_the_longitudinal_shift_in_cm⁻¹": 705}, "notes_on_the_results": {"notes": ["Optical vibrations at Γ in cm⁻¹, each with the element that has the largest share of its kinetic energy: 143 (×2, 58% Cu), 384 (50% Cu), 462 (×2, 100% O), 607 (×2, 69% O), 668 (100% O), 705 (78% O).", "Each element's frequency in cm⁻¹, if one of its atoms moved in every primitive cell, all in step, with the other atoms held, as a root mean square over sites and directions: Cu 215, Fe 358 and O 543. That leaves out the forces between an atom and its own copies, the nearest 2.7 Å away, so an atom that moved alone could be far faster. The root mean square of all the frequencies at Γ, with the three acoustic ones as zero, is 437 cm⁻¹."]}, "run_times": {"this_calculation": ["Our DFT code, LDA DFPT Γ-point phonons with their ground state (4 atoms, 5,776 k-points, spin-polarised): 11 min on 16 vCPUs (AMD EPYC)."]}}